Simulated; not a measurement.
{"formula": "CaMgSi", "space_group": "Pnma", "property": "point defect", "of": {"defect": "Al on Mg's site"}, "method": {"name": "r²SCAN supercell at one k-point, searched from several starting structures in PBEsol, corrected for its size, and set against HSE06's band edges", "program": "VASP 6.6.1, with our DFT code for the band edges and the permittivity, and pydefect 0.10.1 for the correction", "known_error": "Twenty donors' levels were 0.15 eV from measured ones on average, but the seven deeper than 0.1 eV were 0.4 off and the worst 1.4; formation energies were 0.5 eV off for Schottky and Frenkel pairs, nearly all in halides, and a like calculation of neutral oxygen vacancies was 0.8 eV off."}, "notes": ["Charges from +1 to −1 were calculated, in a supercell of 48 atoms whose images lie 11.1 Å apart. There, at one mean-value k-point, away from Γ, VASP relaxed eight defect structures with PBEsol, and then, with r²SCAN, the best at each charge that the defect held. A relaxation stops, often at its first step in the second functional, once it is predicted to gain under 4 meV more in the first or 8 meV in the second, and that gain is counted. One that runs out of steps may have up to 50 meV left. The size correction (after Kumagai and Oba) uses a static permittivity of 24 to 28 by axis, from our DFT code's perturbation theory with r²SCAN. That functional gives this crystal a direct gap of only 0.18 eV, so the permittivity is a rough one, from a coarse k-mesh that avoids the points of high symmetry.", "Only the nearest neighbours are listed, so longer bonds may be left out."], "caution": "Some of these results are doubtful; see the notes after them.", "structure": {"cell": {"a": 7.473, "b": 4.426, "c": 8.272}, "sites": [["Ca", "4c", 0.0189, 0.25, 0.1811], ["Mg", "4c", 0.1435, 0.25, 0.5639], ["Si", "4c", 0.271, 0.25, 0.8861]], "relaxed_in": "r²SCAN", "starting_structure": "a measured one from the Crystallography Open Database"}, "values": {"host_band_gap_eV": 0.29, "stable_charges": [1, 0], "transition_levels": [{"charges": "+1/0", "above_valence_band_eV": 0.28, "below_conduction_band_eV": 0.01, "kind": "shallow donor"}], "formation_energy_with_fermi_level_at_valence_band_top_eV": {"+1": 0.01, "0": 0.29}, "formation_energy_with_fermi_level_in_mid_gap_eV": 0.15, "growth_for_these_energies": {"favours_the_defect": "most", "chemical_potentials_from_elements_at_0_K_eV": {"Al": -0.1, "Mg": -0.27}, "in_equilibrium_with": ["solid CaAlSi from the Materials Project"]}}, "ground_state": {"method": "r²SCAN", "program": "our DFT code", "energy_above_hull_meV_per_atom": 0, "magnetic_order": "none"}, "notes_on_the_results": {"notes": ["Aligned by the mean electrostatic potential, HSE06's valence-band top lies 0.13 eV below r²SCAN's, and its conduction-band bottom 0.01 eV above r²SCAN's, whose gap is 0.16 eV with the supercell's settings. Unless it is said below, a deep level stays put while those edges move, so its depth changes by that edge's shift.", "The level (+1/0) is shallow: no deeper state of its electron was found by a search that began in PBEsol, and a hydrogen-like model with a calculated band mass of 0.61 free-electron masses binds it by roughly 0.012 eV.", "At a charge of +1, it has 4 Si at 2.61 to 2.74 Å, 2 Mg at 3.26 Å and 3 Ca at 3.29 Å, where Mg had 4 Si at 2.73 to 2.83 Å, 2 Mg at 3.26 Å and 3 Ca at 3.29 Å.", "At a charge of −1 the extra electrons spread widely from each of the search's usual starting structures that settled in PBEsol, whose conduction band lies too low. So four distorted starting structures were relaxed again at a k-point where that band lies 0.28 eV higher. None gave a settled structure with those electrons localised in the gap. A DX centre isn't ruled out.", "The remaining notes are on the crystal's structure and ground state.", "Learned potentials relaxed some other structures of this formula and put them higher, and DFT didn't calculate them, so one may still be lower.", "In r²SCAN, a gap as narrow as this crystal's is often half the real one, or less."]}, "run_times": {"this_property": ["Our DFT code, r²SCAN single point (12 atoms, 45 k-points): 5 s on 4 vCPUs (AMD EPYC).", "Our DFT code, HSE06 single point with band energies, 3 runs (12 atoms, 54 k-points): from 68 s (bands at 2 k-points) to 87 s (bands at 4 k-points) on 16 vCPUs (AMD EPYC), summing to 3.8 min.", "Our DFT code, r²SCAN single point with band energies (12 atoms, 72 k-points, bands at 4 k-points): 8 s on 4 vCPUs (AMD EPYC).", "Our DFT code, r²SCAN DFPT permittivity and Born charges with their ground state (12 atoms, 45 k-points): 84 s on 16 vCPUs (AMD EPYC).", "Our DFT code, r²SCAN DFPT Γ-point phonons with their ground state (12 atoms, 45 k-points): 5.2 min on 16 vCPUs (AMD EPYC).", "pydefect, finite-size charge corrections, 7 runs: 2 to 3 s each on 4 vCPUs (AMD EPYC), summing to 15 s.", "Its runs, timed or not, include those on the perfect crystal, and any on an element, but not those behind its hull of competing phases."]}}